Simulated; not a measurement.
{"formula": "Nb2AuB2", "space_group": "Cmmm", "property": "Mössbauer parameters", "of": {"nucleus": "197Au"}, "method": {"name": "r²SCAN", "program": "dft", "known_error": "Those of linear gold(I) were 11 to 38% too small, and those of square-planar gold(III) up to 1.9 mm/s off, most of all where the measured one is near zero."}, "notes": ["Spin–orbit coupling is left out, which can move the gradients at and beside Au. In our tests it moved some heavy elements' by next to nothing, and Bi's in Bi₂Se₃ by over half.", "The line was fitted to shifts from −1.47 to +2.45 mm/s, so one outside that range may be further off."], "structure": {"cell": {"a": 3.051, "b": 12.744, "c": 3.272}, "sites": [["Nb", "4i", 0, 0.1472, 0], ["Au", "2c", 0.5, 0, 0.5], ["B", "4j", 0, 0.2815, 0.5]], "relaxed_in": "r²SCAN", "starting_structure": "a calculated one from the Open Quantum Materials Database"}, "values": {"sites": {"Au": {"isomer_shift_mm_per_s": null, "quadrupole_splitting_mm_per_s": 1.11, "Vzz_1e21_V_per_m2": 9.7, "asymmetry": 0.69, "Vzz_axis": "along b (towards a neighbouring B)"}}}, "ground_state": {"method": "r²SCAN", "program": "dft", "energy_above_hull_meV_per_atom": 89, "magnetic_order": "none"}, "notes_on_the_results": {"notes": ["The parameters are for atoms at rest. Velocities are for the γ ray of 77.3 keV. The splitting has the sign of eQVzz, for the ground level's tabulated quadrupole moment Q of +547 mb (Stone, IAEA, INDC(NDS)-0833, 2021).", "At Au the isomer shift comes out as +3.27 mm/s.", "By Löwdin's projections in the DFT code, Au's d orbitals hold 9.53 electrons, and dxy + dx²−y² − (dxz + dyz)/2 − dz² is +0.04, with z along the axis of Vzz. These counts move charge from anions to cations, so they compare only between sites with like neighbours, and to about 0.03 electron. A positive imbalance makes Vzz more positive, but uneven p orbitals, which aren't counted, often outweigh it.", "The isomer shift is against a source in Pt, from the density at the nucleus by a straight line that is fitted to the measured shifts of 12 sites. It misses those by nearly a fifth of their range, so the shift isn't given as a value."]}, "run_times": {"this_property": ["r²SCAN single point with electric field gradients (5 atoms, 6,318 k-points): 78 s on 4 vCPUs (Intel Xeon).", "r²SCAN single point with electric field gradients on a coarser k-mesh as a check (5 atoms, 2,940 k-points): 34 s on 4 vCPUs (Intel Xeon).", "r²SCAN single point (5 atoms, 1,440 k-points): 18 s on 4 vCPUs (Intel Xeon).", "Together these used 8.7 vCPU-minutes."]}}